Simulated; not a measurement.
{"formula": "Ba3Pt2Zn2As4", "space_group": "P-3m1", "property": "plasma frequency and Fermi velocity", "method": {"name": "r²SCAN+rVV10", "program": "The DFT code and BoltzTraP2 26.3.1", "known_error": "In our tests on 28 metals, its plasma frequencies missed the measured ones by 13% in the median and were mostly too high, most of all in the magnets Fe and FeSn, at 1.7 and 2.6 times the measured."}, "notes": ["BoltzTraP2 interpolated the bands from 231 irreducible k-points. The sums over the Fermi surface are at 300 K, without spin–orbit coupling. The plasma frequency is Drude's, unscreened. All electrons are taken to have one mean free path λ, which isn't calculated. Correlations that make electrons heavier are left out."], "values": {"plasma_frequency_eV": 3.28, "rms_fermi_velocity_1e5_m_per_s": 4.36, "resistivity_times_mean_free_path_1e-16_ohm_m2": 27.9, "lowest_plasma_frequency_eV": 0.29, "highest_plasma_frequency_eV": 4.02, "resistivity_times_mean_free_path_along_best_axis_1e-16_ohm_m2": 18.8, "resistivity_times_mean_free_path_along_worst_axis_1e-16_ohm_m2": null}, "structure": {"cell": {"a": 4.292, "c": 17.128}, "sites": [["Ba", "1a", 0, 0, 0], ["Ba", "2c", 0, 0, 0.28], ["Pt", "2d", "1/3", "2/3", 0.1397], ["Zn", "2d", "1/3", "2/3", 0.555], ["As", "2d", "1/3", "2/3", 0.405], ["As", "2d", "1/3", "2/3", 0.8593]], "relaxed_in": "r²SCAN+rVV10", "starting_structure": "a calculated one, made by putting other elements into a structure from the Materials Project or the Crystallography Open Database and relaxing it with the learned potential PET-OMat"}, "ground_state": {"method": "r²SCAN+rVV10", "program": "dft", "energy_above_hull_meV_per_atom": 39, "magnetic_order": "none"}, "notes_on_the_results": {"notes": ["The plasma frequency is 4.02 eV in the ab plane and 0.29 along c, with a root mean square of 3.28. On their own k-mesh, these sums have 0.54 states per eV and atom at the Fermi level.", "The resistivity times λ is 18.8 × 10⁻¹⁶ Ω m² in the ab plane and 1200 along c, with a harmonic mean of 27.9. A product of over 999 isn't given as a value, since it is only rough, and the k-mesh's noise can make it far too low."]}, "run_times": {"this_property": ["r²SCAN+rVV10 single point with band energies, 5 runs (11 atoms, 225 k-points): from 11 s (bands at 100 k-points) to 53 s (bands at 320 k-points) on 16 vCPUs, summing to 2.2 min.", "BoltzTraP2, band interpolation and Boltzmann transport, 3 runs (11 atoms, 7 bands): from 4 s (38 irreducible k-points) to 6 s (231 irreducible k-points) on 4 vCPUs (AMD EPYC), summing to 16 s.", "Together these used 37 vCPU-minutes."]}}